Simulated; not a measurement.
{"material": "amorphous Si₂N₂O", "defect": "As in place of Si", "method": "These results are calculated by density functional theory, in the hybrid HSE06 unless a key names another functional. The film is modelled by 6 periodic cells, with no surface, which were chosen from 32 for a low energy, a wide gap and few dangling bonds. First the learned potential PET-MAD-S 1.6 quenched 1 from the melt at about 60 K/ps, with springs to keep hot anions from pairing; learned NEP potentials quenched 5 from the melt at about 4 K/ps and a chosen density, with springs against gas molecules, and the learned PET-MAD-S 1.6 annealed those. r²SCAN then aged each by keeping whichever of over 100 local disturbances lowered it, and r²SCAN+rVV10 relaxed it to zero stress. Plain r²SCAN then relaxed its atoms once more. Each site is a random Si atom of a cell. The film only relaxes about the defect, and isn't melted or annealed with it, so an impurity that was there during growth may be bonded otherwise. Our plane-wave PAW DFT code relaxed each charge at fixed volume and spin, first in r²SCAN (500 eV) from distorted starts and from the neighbouring charges' structures, and then in HSE06 (450 eV) from the best of those, at the k-point (¼, ¼, ¼), with Γ too for the band edges. Spin–orbit coupling and zero-point motion are left out. Charged cells have Kumagai and Oba's correction, and vertical levels that of Gake et al., both in our own code, with the film's dielectric constants from perturbation theory in r²SCAN, at Γ in one to three of its cells.", "known_error": "In our tests, mostly on vacancies, H and main-group guests in oxides and nitrides, a site's thermodynamic level in HSE06 moved by 0.05 eV in VASP at the same structures (root mean square), by 0.2 in a cell four times as large, and by 0.2 with 60% more starts, which moved a mean of six sites by 0.1. Most hardly moved, and a few by 1 eV or more. Those starts moved HSE06's vertical levels by 0.4 eV, and formation energies in both HSE06 and r²SCAN by 0.2, apart from two sites in Si₃N₄. Where we compared them, HSE06's gaps of such cells lay from about 1.5 eV under measured ones (SiO₂ and AlN) to about 1 over (Nb₂O₅), so whether a level near an edge is in a real film's gap isn't settled.", "check_against_measurements": "We found no measured level of an identified defect in an amorphous nitride. In HSE06, eleven vertical levels in amorphous oxides were 0.9 eV from measured absorption, photoemission and detrapping energies (root mean square), which misses our bar of 0.6, though an absorption also has the attraction that these leave out. The error in a change was 1.2 eV, against 2.1 for predicting none. HSE06's thermodynamic levels in two silicate glasses failed against redox potentials in melts: under 80% of pairs were in order, and changes were worse than predicting none. A melt compensates each charge and these cells don't, and the errors follow the defect's charge, by about 1 eV for each unit.", "definitions": "A level is the Fermi level at which two relaxed charges are equal in energy, whatever barrier lies between them. A vertical level keeps the atoms of its first charge, and has no attraction between electron and hole. Each method's edges are its own highest filled and lowest empty levels of the same cell with nothing added. They can be tail states, and they and the film's own traps can lie on the miscoordinated atoms that a fast quench leaves. U is the level at which a charge gains an electron less that at which it loses one. It is given only at sites where every carrier is on or beside the defect, and the spin on the As changes in both steps with no bond between anions made or broken, so its mean needn't be the difference of the mean levels. A carrier counts as spread if under about half of it lies in a sphere of 15 atoms' volume. So small a cell can't hold a shallow, hydrogen-like state. A state with no unpaired electron is spin-restricted. Each method has its own state of each charge, which is the lowest that it found, except that one with a spread carrier has to be 0.7 eV lower to count, and one with a carrier trapped elsewhere 0.5 eV. Charges that weren't tried can be lower, as the film itself can trap further carriers. A bond is any contact within 0.45 Å of the covalent radii's sum that no third atom bridges at over 80°. Formation energies have the Fermi level at the method's own valence edge, and exchange atoms with black As and Si. They leave out what the glass itself gained, where undoing the defect shows a gain. If the As held all the change, its formal valence would be the charge plus 4. An atom's spin or share is that in its Voronoi cell.", "charges_tried": ["+1", "0", "−1"], "site": "3 of 6", "place_angstrom": [7.39, 8.16, 8.93], "bonds_of_the_Si_that_was_there_in_r2scan": "O at 1.66, O at 1.68, N at 1.69, N at 1.72 Å", "the_host_cells_atoms_by_number_of_bonds_in_r2scan": {"N": {"2": 1, "3": 42, "4": 1}, "O": {"2": 22}, "Si": {"4": 44}}, "structure_before_relaxing_made_from_the_r2scan_host": {"lattice_angstrom": [[10.882, 0.043, 0.028], [0.043, 10.531, -0.112], [0.028, -0.112, 10.928]], "positions_angstrom": {"N1": [3.54, 1.75, 7.59], "N2": [4.37, 1.35, 4.31], "N3": [6.91, 5.54, 5.62], "N4": [8.77, 7.48, 9.7], "N5": [7.25, 0.51, 3.97], "N6": [9.35, 7.92, 1.51], "N7": [2.83, 6.59, 3.69], "N8": [6.58, 8.0, 3.61], "N9": [4.87, 3.47, 5.88], "N10": [1.33, 0.74, 10.61], "N11": [2.66, 8.43, 6.0], "N12": [3.5, 10.51, 1.54], "N13": [9.22, 5.3, 0.28], "N14": [0.47, 10.29, 5.78], "N15": [8.69, 10.05, 10.65], "N16": [6.85, 6.48, 1.31], "N17": [10.92, 7.11, 3.71], "N18": [3.89, 5.09, 1.37], "N19": [2.04, 6.16, 10.32], "N20": [1.95, 9.88, 8.11], "N21": [6.34, 1.31, 6.62], "N22": [5.47, 5.63, 9.98], "N23": [1.88, 7.98, 1.6], "N24": [10.77, 5.55, 8.6], "N25": [2.93, 4.0, 3.85], "N26": [4.69, 7.68, 1.34], "N27": [8.09, 1.67, 8.77], "N28": [4.8, 7.43, 5.56], "N29": [6.72, 2.89, 4.08], "N30": [7.58, 9.65, 8.17], "N31": [2.05, 2.85, 5.73], "N32": [10.25, -0.04, 8.55], "N33": [5.35, 5.42, 3.75], "N34": [8.02, 5.11, 8.52], "N35": [9.54, 5.86, 6.01], "N36": [0.86, 2.49, 1.92], "N37": [0.3, 8.65, 10.29], "N38": [3.69, 9.12, 3.49], "N39": [1.55, 3.73, 10.6], "N40": [7.3, 3.44, 10.73], "N41": [10.88, 4.27, 4.09], "N42": [4.73, 9.72, 7.41], "N43": [5.84, 3.13, 8.7], "N44": [8.96, 3.05, 2.29], "O45": [6.29, 0.71, 10.39], "O46": [0.34, 7.77, 7.07], "O47": [1.95, 0.72, 3.89], "O48": [6.03, 8.27, 9.91], "O49": [2.86, 8.91, 10.51], "O50": [10.34, 1.63, 4.09], "O51": [3.95, 7.26, 8.25], "O52": [1.28, 5.48, 6.0], "O53": [9.19, 1.22, 6.46], "O54": [0.64, 2.01, 7.7], "O55": [7.22, 1.41, 1.57], "O56": [8.78, 5.78, 3.1], "O57": [8.95, 8.87, 4.18], "O58": [8.04, 3.49, 6.53], "O59": [10.03, 2.57, 10.71], "O60": [1.28, 5.42, 1.89], "O61": [6.84, 9.31, 5.75], "O62": [6.55, 7.17, 7.9], "O63": [6.74, 9.43, 1.44], "O64": [3.84, 0.51, 9.84], "O65": [0.08, 9.72, 2.98], "O66": [2.2, 4.15, 8.12], "Si67": [9.97, 5.73, 4.25], "Si68": [1.35, 4.88, 9.32], "Si69": [1.69, 7.78, 10.83], "Si70": [1.44, 6.79, 2.74], "Si71": [4.1, 8.18, 6.9], "Si72": [6.05, 1.45, 4.75], "Si73": [6.26, 7.97, 1.94], "Si74": [8.14, 5.13, 6.73], "Si75": [8.88, 3.58, 0.58], "Si76": [2.27, 5.05, 0.65], "Si77": [10.57, 2.9, 3.01], "Si78": [2.83, 0.15, 0.1], "Si79": [5.19, 6.1, 0.76], "Si80": [2.08, 2.7, 7.38], "Si81": [3.43, 8.73, 1.81], "Si82": [6.05, 4.27, 4.82], "Si83": [6.04, 6.73, 4.68], "Si84": [7.97, 2.02, 7.12], "Si85": [0.76, 10.09, 9.39], "Si86": [3.78, 5.25, 3.12], "Si87": [1.28, 9.05, 6.69], "Si88": [0.08, 6.16, 6.92], "Si89": [3.43, 7.88, 4.6], "Si90": [3.47, 0.17, 8.29], "Si91": [5.33, 7.04, 9.05], "Si92": [7.73, 2.02, 2.98], "Si93": [10.62, 0.82, 7.11], "Si94": [6.78, 2.12, 9.77], "Si95": [1.5, 4.24, 4.89], "Si96": [6.36, 10.09, 7.05], "Si97": [6.67, 4.49, 9.46], "Si98": [7.17, 0.12, 0.64], "Si99": [3.39, 0.25, 3.37], "Si100": [0.43, 0.3, 4.22], "Si101": [3.54, 2.79, 4.89], "Si102": [10.03, 8.44, 3.06], "Si103": [8.55, 6.32, 1.54], "Si104": [0.7, 2.42, 0.31], "Si105": [5.05, 2.54, 7.3], "Si106": [9.27, 5.8, 9.52], "Si107": [8.68, 0.1, 9.11], "Si108": [9.56, 8.53, 10.86], "Si109": [7.42, 9.37, 4.25], "As110": [7.39, 8.16, 8.93]}}, "gap_in_hse06_ev": 4.23, "gap_in_r2scan_ev": 3.28, "levels": [{"charges": "+1/0", "above_valence_edge_in_hse06_ev": 0.13, "below_conduction_edge_in_hse06_ev": 4.11, "above_valence_edge_in_r2scan_ev": -0.6, "notes_on_hse06": ["Here a carrier lies mainly on the film's atoms beyond the defect's first neighbours at charge 0, in a trap that the film has anyway or that the defect made."]}, {"charges": "0/−1", "above_valence_edge_in_hse06_ev": 0.66, "below_conduction_edge_in_hse06_ev": 3.57, "above_valence_edge_in_r2scan_ev": 0.07, "notes_on_hse06": ["Here a carrier lies mainly on the film's atoms beyond the defect's first neighbours at charge 0, in a trap that the film has anyway or that the defect made."]}], "vertical_levels": [{"from_charge": "+1", "to_charge": "0", "above_valence_edge_in_hse06_ev": 3.57, "below_conduction_edge_in_hse06_ev": 0.67}], "states_in_hse06": [{"charge": "+1", "unpaired_electrons": 0, "lowest_of_the_charges_tried_at_fermi_levels": "below 0.13 eV", "formation_energy_in_r2scan_ev": 5.2, "correction_included_in_hse06_ev": 0.38, "bonds_of_the_added_As": "N at 1.73, O at 1.73, O at 1.74, N at 1.75 Å", "other_minima": [{"uncorrected_energy_over_this_in_hse06_ev": 0.62, "unpaired_electrons": 2, "carriers": "some trapped elsewhere in the film"}], "unpaired_electrons_tried_in_either_method": [0, 2], "starts": {"HSE06": 2, "r²SCAN": 25}, "largest_force_ev_per_angstrom": 0.034}, {"charge": "0", "unpaired_electrons": 1, "carriers": "some trapped elsewhere in the film", "lowest_of_the_charges_tried_at_fermi_levels": "above 0.13 eV and below 0.66 eV", "formation_energy_in_r2scan_ev": 4.6, "bonds_of_the_added_As": "O at 1.77, N at 1.85, N at 1.87 Å", "atoms_with_most_spin": [{"atom": "N36", "spin": 0.84, "from_the_added_atom_angstrom": 8.0, "bonds": "Si at 1.72, Si at 1.72 Å"}], "other_minima": [{"uncorrected_energy_over_this_in_hse06_ev": 1.44, "unpaired_electrons": 1, "carriers": "on or beside the defect"}], "unpaired_electrons_tried_in_either_method": [1], "starts": {"HSE06": 2, "r²SCAN": 19}, "largest_force_ev_per_angstrom": 0.023, "relaxed_positions_of_atoms_that_moved_over_0.15_angstrom": {"N22": [5.38, 5.57, 10.11], "N43": [5.8, 2.98, 8.73], "O48": [6.18, 7.72, 8.71], "O51": [3.79, 7.18, 8.17], "O62": [5.69, 5.27, 7.8], "Si91": [5.14, 6.47, 8.7], "Si97": [6.49, 4.53, 9.21], "As110": [7.85, 7.83, 8.14]}}, {"charge": "−1", "unpaired_electrons": 0, "carriers": "on or beside the defect", "lowest_of_the_charges_tried_at_fermi_levels": "above 0.66 eV", "formation_energy_in_r2scan_ev": 4.67, "correction_included_in_hse06_ev": 0.17, "bonds_of_the_added_As": "O at 1.77, N at 1.86, N at 1.87 Å", "unpaired_electrons_tried_in_either_method": [0, 2], "starts": {"HSE06": 1, "r²SCAN": 40}, "largest_force_ev_per_angstrom": 0.025, "relaxed_positions_of_atoms_that_moved_over_0.15_angstrom": {"N22": [5.38, 5.57, 10.11], "N43": [5.8, 2.98, 8.74], "O48": [6.18, 7.72, 8.71], "O51": [3.79, 7.18, 8.16], "O62": [5.7, 5.26, 7.8], "Si91": [5.15, 6.46, 8.7], "Si97": [6.5, 4.53, 9.22], "As110": [7.86, 7.83, 8.14]}}]}